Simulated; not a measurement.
{"formula": "NbCo4Ru", "space_group": "F-43m", "property": "electric field gradients and quadrupole couplings", "method": {"name": "r²SCAN", "program": "dft", "known_error": "In our tests on 74 crystals, none a known magnet or with a U, 83 quadrupole couplings lay typically 10% from the measured ones, but small ones can be far off, and in four salts with nearly degenerate d orbitals Fe's Mössbauer splittings were mostly 1.6 to 3 times too large."}, "notes": ["The gradients are for atoms at rest. Vzz is the tensor's principal value of largest size. A coupling is the size of eQVzz/h, for the isotope's tabulated quadrupole moment Q (Stone, IAEA, INDC(NDS)-0833, 2021).", "The gradients are those of the magnetic state, whose order, uneven filling of the orbitals or slight distortion can give a site a gradient or an asymmetry that the structure's symmetry forbids. Where it makes a site's atoms differ, the largest is given. An NQR line leaves out the hyperfine field of that order, which would split it.", "The remaining notes are on the crystal's structure and ground state.", "r²SCAN puts the magnetic metals Cr, Fe and Co too low in energy beside many of their compounds, so one that has been made can seem unstable, most of all where that element is among its competing phases.", "r²SCAN can give a metal moments that are too large, or that the real one lacks, and can choose the wrong order."], "caution": "The crystal's structure or ground state is in some doubt; see the notes after the results.", "structure": {"cell": {"a": 6.664}, "sites": [["Nb", "4a", 0, 0, 0], ["Co", "16e", 0.625, 0.625, 0.625], ["Ru", "4c", 0.25, 0.25, 0.25]], "relaxed_in": "r²SCAN", "starting_structure": "a calculated one from the Alexandria database"}, "values": {"sites": {"Nb": {"Vzz_1e21_V_per_m2": 0.0}, "Co": {"Vzz_1e21_V_per_m2": -4.29, "asymmetry": 0.0, "Vzz_axis": "along ⟨111⟩", "isotope": "59Co", "quadrupole_coupling_size_MHz": 43.6, "highest_NQR_line_MHz": 9.35}, "Ru": {"Vzz_1e21_V_per_m2": 0.0}}}, "ground_state": {"method": "r²SCAN", "program": "dft", "energy_above_hull_meV_per_atom": 13, "magnetic_order": "ferromagnetic"}, "notes_on_the_results": {"notes": ["Among the atoms of Co, Vzz lies along 4 different directions.", "By Löwdin's projections, Co's d orbitals hold 7.71 electrons, and dxy + dx²−y² − (dxz + dyz)/2 − dz² is −0.05, with z along the axis of Vzz. These counts move charge from anions to cations, so they compare only between sites with like neighbours, and to about 0.03 electron. A positive imbalance makes Vzz more positive, but uneven p orbitals, which aren't counted, often outweigh it.", "The remaining notes are on the crystal's structure and ground state.", "The ground state leaves out spin–orbit coupling, which is strong on Ru, and can change or remove the moments, and with them the order and any gap."]}, "run_times": {"this_property": ["r²SCAN single point with electric field gradients, 2 runs (6 atoms, spin-polarised): 92 s (14×14×14 k-mesh) and 2.2 min (17×17×17 k-mesh) on 4 vCPUs (AMD EPYC).", "r²SCAN single point (6 atoms, 11×11×11 k-mesh, spin-polarised): 62 s on 4 vCPUs (AMD EPYC).", "Together these used 19 vCPU-minutes."]}}